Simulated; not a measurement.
{"formula": "SrCa2Rh", "space_group": "Cmcm", "property": "electric field gradients and quadrupole couplings", "method": {"name": "r²SCAN", "program": "dft", "known_error": "In our tests on 74 crystals, 83 quadrupole couplings of various elements lay typically 10% from the measured ones, and within 25% four times in five, though small ones can be far off."}, "notes": ["The gradients are for atoms at rest. Vzz is the tensor's principal value of largest size. A coupling is the size of eQVzz/h, for the isotope's tabulated quadrupole moment Q (Stone, IAEA, INDC(NDS)-0833, 2021)."], "caution": "Some of these results are doubtful; see the notes after them.", "structure": {"cell": {"a": 4.187, "b": 12.84, "c": 9.555}, "sites": [["Sr", "4c", 0, 0.0776, 0.25], ["Ca", "8f", 0, 0.3441, 0.0709], ["Rh", "4c", 0, 0.753, 0.25]], "relaxed_in": "r²SCAN", "starting_structure": "a calculated one from the Alexandria database"}, "values": {"sites": {"Sr": {"Vzz_1e21_V_per_m2": 4.0, "asymmetry": 0.11, "isotope": "87Sr", "quadrupole_coupling_size_MHz": 29.5, "highest_NQR_line_MHz": 4.91}, "Ca": {"Vzz_1e21_V_per_m2": 1.75, "asymmetry": 0.24, "Vzz_axis": "at 77° to its shortest bond (to Rh)", "isotope": "43Ca", "quadrupole_coupling_size_MHz": 1.72, "highest_NQR_line_MHz": 0.367}, "Rh": {"Vzz_1e21_V_per_m2": 2.52, "asymmetry": 0.55}}}, "ground_state": {"method": "r²SCAN", "program": "dft", "energy_above_hull_meV_per_atom": 26, "magnetic_order": "none"}, "notes_on_the_results": {"notes": ["At Sr and Rh, a coarser mesh of k-points may change the gradient by up to a quarter, or by 0.04 × 10²¹ V/m² where it is small."]}, "run_times": {"this_property": ["r²SCAN single point with electric field gradients, 2 runs (8 atoms): 13 s (750 k-points) and 17 s (1,600 k-points) on 16 vCPUs."]}}